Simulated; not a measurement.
{"formula": "Rb2AmCl5", "space_group": "Pnma", "property": "electric field gradients and quadrupole couplings", "method": {"name": "r²SCAN+rVV10", "program": "dft", "known_error": "In our tests on 74 crystals, none a known magnet or with a U, 83 quadrupole couplings lay typically 10% from the measured ones, but small ones can be far off, and in four salts with nearly degenerate d orbitals Fe's Mössbauer splittings were mostly 1.6 to 3 times too large."}, "notes": ["The gradients are for atoms at rest. Vzz is the tensor's principal value of largest size. A coupling is the size of eQVzz/h, for the isotope's tabulated quadrupole moment Q (Stone, IAEA, INDC(NDS)-0833, 2021). A site's number counts its element's sites in the structure's order.", "Spin–orbit coupling is left out, which can move the gradients at and beside Am. In our tests it moved some heavy elements' by next to nothing, and Bi's in Bi₂Se₃ by over half.", "The gradients are those of the magnetic state, whose order, uneven filling of the orbitals or slight distortion can give a site a gradient or an asymmetry that the structure's symmetry forbids. Where it makes a site's atoms differ, the largest is given. An NQR line leaves out the hyperfine field of that order, which would split it.", "The remaining notes are on the crystal's structure and ground state.", "Nearly all the compounds of Am from which the hull is built are copies of like elements' compounds, so a missing competing phase is likelier than usual.", "A partly filled 5f shell has several states in r²SCAN, and a calculation can end in one that is up to 0.1 eV per atom above the lowest, with another gap and another ranking of the magnetic orders. In our tests against measurement, r²SCAN bound trivalent americium too weakly, by about 0.8 eV for each Am atom, and tetravalent by 0.4. So it can make americium divalent where it really isn't.", "The ground state's moments on americium are the spins alone, without the orbital moments that spin–orbit coupling brings. In trivalent americium, the usual kind, the orbital moment cancels the spin, so americium may really have no moment.", "r²SCAN puts the filled 5f levels of americium too high and the empty ones too low, so the real gap may be much wider than r²SCAN's, as it was by 1.5 to 2 eV in our tests of three dioxides.", "With spin–orbit coupling a gap in r²SCAN+rVV10 is usually too narrow, so it needn't be nearer the real one than the gap without.", "r²SCAN+rVV10 can choose the wrong magnetic order, or give one to a crystal that really has none."], "caution": "Some of these results are doubtful; see the notes after them.", "values": {"sites": {"Rb": {"Vzz_1e21_V_per_m2": 2.16, "asymmetry": 0.93, "isotope": "87Rb", "quadrupole_coupling_size_MHz": 6.96, "highest_NQR_line_MHz": 3.95}, "Am": {"Vzz_1e21_V_per_m2": null}, "Cl1": {"Vzz_1e21_V_per_m2": 4.84, "asymmetry": 0.18, "Vzz_axis": "towards a neighbouring Am", "isotope": "35Cl", "quadrupole_coupling_size_MHz": 9.55, "highest_NQR_line_MHz": 4.8}, "Cl2": {"Vzz_1e21_V_per_m2": 3.67, "asymmetry": 0.21, "Vzz_axis": "at 14° to its shortest bond (to Am)", "isotope": "35Cl", "quadrupole_coupling_size_MHz": 7.25, "highest_NQR_line_MHz": 3.65}, "Cl3": {"Vzz_1e21_V_per_m2": 4.6, "asymmetry": 0.65, "Vzz_axis": "towards a neighbouring Am", "isotope": "35Cl", "quadrupole_coupling_size_MHz": 9.09, "highest_NQR_line_MHz": 4.85}, "Cl4": {"Vzz_1e21_V_per_m2": 3.3, "asymmetry": 0.84, "Vzz_axis": "at 38° to its shortest bond (to Am)", "isotope": "35Cl", "quadrupole_coupling_size_MHz": 6.52, "highest_NQR_line_MHz": 3.62}}}, "structure": {"cell": {"a": 12.929, "b": 8.905, "c": 8.026}, "sites": [["Rb", "8d", 0.1692, 0.008, 0.0628], ["Am", "4c", 0.0033, 0.25, 0.5668], ["Cl", "4c", 0.0082, 0.25, 0.9131], ["Cl", "4c", 0.1815, 0.25, 0.3859], ["Cl", "4c", 0.2991, 0.25, 0.8471], ["Cl", "8d", 0.074, 0.5406, 0.666]], "relaxed_in": "r²SCAN+rVV10", "starting_structure": "a guess, made by putting other elements into another crystal's structure, with its cell estimated from like compounds, by learned potentials and a fit to DFT's volumes"}, "ground_state": {"method": "r²SCAN+rVV10", "program": "dft", "energy_above_hull_meV_per_atom": 0, "magnetic_order": "ferromagnetic", "kind_of_order_is_decided_in_this_method": false}, "notes_on_the_results": {"notes": ["In 10²¹ V/m², Vzz comes out as −11.0 (asymmetry 0.51) at Am. That isn't given as a value, since the f shell may be partly filled, and this calculation can't be relied on for which of its orbitals are filled.", "By Löwdin's projections, Cl1's p orbital along the axis of Vzz holds 1.81 electrons, and the two across it 1.90 each on average; Cl2's p orbital along the axis of Vzz holds 1.81 electrons, and the two across it 1.89 each on average; Cl3's p orbital along the axis of Vzz holds 1.80 electrons, and the two across it 1.89 each on average. These counts move charge from anions to cations, so they compare only between sites with like neighbours, and to about 0.03 electron. In our tests an imbalance of under 0.2 electron followed the gradient poorly.", "Where the asymmetry is near 1, Vzz's sign and axis say little.", "The remaining notes are on the crystal's structure and ground state.", "The magnetic order is undecided, since the lowest states are too close to rank with confidence.", "The ground state's band edges weren't searched for again with spin–orbit coupling, so its gap with that may be too wide."]}, "run_times": {"this_property": ["r²SCAN+rVV10 single point with electric field gradients (32 atoms, 64 k-points, spin-polarised): 4.5 min on 16 vCPUs (Intel Xeon).", "r²SCAN+rVV10 single point (32 atoms, 64 k-points, spin-polarised): 4.7 min on 16 vCPUs (Intel Xeon).", "Together these used 2.5 vCPU-hours."]}}